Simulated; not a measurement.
{"formula": "La2PuTaN5", "space_group": "Cmc2_1", "property": "band gap", "method": {"name": "HSE06, without phonons or spin–orbit coupling", "program": "dft", "known_error": "We have no test on such magnets, and in our tests on four magnetic dioxides of actinides HSE06 missed the measured gap by 0.3 eV on average."}, "notes": ["The least direct gap is taken within one spin.", "HSE06's band edges were sought on its k-mesh, at points where the ground state's bands lie at or near their edges, and where its own levels pointed to a narrower gap. So a place that symmetry doesn't fix is usually taken from those bands, and is only rough.", "Spin–orbit coupling, which is left out, splits a partly filled f shell, and may change this gap markedly.", "Coordinates of k are in the reciprocal axes of the conventional cell.", "The remaining notes are on the crystal's structure and ground state.", "A partly filled 5f shell has several states in r²SCAN, and a calculation can end in one that is up to 0.1 eV per atom above the lowest, with another gap and another ranking of the magnetic orders.", "r²SCAN puts the filled 5f levels of plutonium too high and the empty ones too low, so the real gap may be much wider than r²SCAN's.", "r²SCAN can choose the wrong magnetic order, or give one to a crystal that really has none."], "caution": "The crystal's structure or ground state is in some doubt; see the notes after the results.", "structure": {"cell": {"a": 3.559, "b": 14.358, "c": 10.856}, "sites": [["La", "4a", 0, 0.1127, 0], ["La", "4a", 0, 0.1408, 0.4174], ["Pu", "4a", 0, 0.2155, 0.6962], ["Ta", "4a", 0, 0.4889, 0.2312], ["N", "4a", 0, 0.0507, 0.664], ["N", "4a", 0, 0.2815, 0.0557], ["N", "4a", 0, 0.3043, 0.3252], ["N", "4a", 0, 0.3816, 0.6831], ["N", "4a", 0, 0.4933, 0.9061]], "relaxed_in": "r²SCAN", "starting_structure": "a calculated one from the Alexandria database"}, "values": {"band_gap_eV": 1.22, "gap_type": "indirect", "valence_top_at": "near k = (0.41, 1, 0)", "conduction_bottom_at": "zone-boundary point k = (0, 1, 0)", "least_direct_gap_eV": 1.73, "least_direct_gap_at": "zone-boundary point k = (0, 1, 0)", "band_gap_with_spin_orbit_eV": null}, "ground_state": {"method": "r²SCAN", "program": "dft", "energy_above_hull_meV_per_atom": 22, "band_gap_eV": 0.3, "band_gap_with_spin_orbit_eV": 0.24, "magnetic_order": "ferromagnetic"}, "notes_on_the_results": {"notes": ["Both edges belong to the majority spin.", "HSE06 with spin–orbit coupling isn't set up here for magnets. The change that the coupling makes in r²SCAN would leave a gap of 1.16 eV, but what it does to this partly filled shell there needn't hold in HSE06.", "The remaining notes are on the crystal's structure and ground state.", "The ground state's moments on plutonium are the spins alone, without the orbital moments that spin–orbit coupling brings. The real moments on plutonium, and their order, may be quite different, or they may vanish."]}, "run_times": {"this_property": ["HSE06 single point with band energies, 3 runs (18 atoms, 24 k-points, spin-polarised): from 8.4 min to 10 min (both of those: bands at 5 k-points) on 16 vCPUs, summing to 28 min.", "PBEsol+U single point, 2 runs (18 atoms, 10 k-points, spin-polarised): 39 to 67 s each on 4 vCPUs (Intel Xeon).", "PBEsol+U search for the lowest filling of the orbitals (18 atoms, 10 k-points, spin-polarised, light settings): 78 s on 4 vCPUs (Intel Xeon).", "Together these used 7.6 vCPU-hours."]}}